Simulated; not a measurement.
{"formula": "In(O2)F4", "space_group": "C2/m", "property": "relaxed structure and formation energy", "method": {"name": "r²SCAN+rVV10", "program": "dft", "known_error": "On layered crystals in our tests, it missed measured formation enthalpies by 0.08 eV per atom and volumes by 1.9% on average; but in 131 F-rich crystals, r²SCAN+rVV10, mostly without a U, made every volume smaller than the measured one, by 6% on average. Its competing phases and elements may have used one too. Put on one zero, their energies agreed within 0.13 meV per atom in nine of ten, but about one magnetic run in fifty ended in another state."}, "notes": ["The hull is built from a list of measured and predicted phases of these elements, in the same method. Most of those were relaxed by a learned potential and then loosely by DFT, which in a few left the potential's cell as it was.", "The formation energy is relative to fcc In, O₂ molecules and F₂ molecules.", "Our list of phases has no other structure of this formula, so none was compared.", "Its gap is called direct or indirect in the zone of the magnetic cell, which is twice as large as the crystal's primitive cell and folds its bands.", "r²SCAN+rVV10 can choose the wrong magnetic order, or give one to a crystal that really has none."], "caution": "Some of these results are doubtful; see the notes after them.", "values": {"formation_energy_eV_per_atom": -1.63, "energy_above_hull_meV_per_atom": 38, "cohesive_energy_eV_per_atom": 3.33, "band_gap_eV": 1.15, "gap_is_direct": false, "least_direct_gap_eV": 1.3, "density_g_per_cm3": 4.41, "volume_Å3_per_atom": 11.99, "magnetic_order": "antiferromagnetic", "kind_of_order_is_decided_in_this_method": true, "net_moment_μB_per_formula_unit": 0.0, "dimensions_of_bonding": 2, "is_polar": false, "nearest_neighbours_Å": {"O–O": 1.14, "In–F": 2.18}, "neighbours": {"In": "8 F (4 at 2.18 and 4 at 2.20 Å) [InF₈ cube]", "O": "1 O at 1.14 Å", "F": "2 In at 2.18 and 2.20 Å (113° apart)"}, "shortest_distances_of_other_pairs_Å": {"In–In": 3.65}, "lowest_mixture_of_other_formulas": [{"formula": "InF3", "space_group": "Pnma", "share_of_atoms": 0.571, "formation_energy_eV_per_atom": -2.841, "structure_is_by_analogy": true}, {"formula": "OF", "space_group": "C2", "share_of_atoms": 0.286, "formation_energy_eV_per_atom": -0.121, "structure_is_from": "Alexandria"}, {"formula": "O2", "space_group": "C2/m", "share_of_atoms": 0.143, "formation_energy_eV_per_atom": -0.068, "structure_is_from": "the Materials Project"}], "energy_above_that_mixture_meV_per_atom": 38}, "structure": {"cell": {"a": 5.19, "b": 5.147, "c": 6.325, "beta": 96.58}, "sites": [["In", "2a", 0, 0, 0], ["O", "4h", 0, 0.3892, 0.5], ["F", "8j", 0.2184, 0.252, 0.8072]], "relaxed_in": "r²SCAN+rVV10", "before_relaxation": {"source": "a calculated one from the Alexandria database", "space_group": "P-1", "cell": {"a": 3.402, "b": 5.221, "c": 6.14, "alpha": 94.88, "beta": 93.46, "gamma": 93.57}, "sites": [["In", "1a", 0, 0, 0], ["O", "2i", 0.4308, 0.3932, 0.4832], ["F", "2i", 0.0451, 0.3418, 0.1995], ["F", "2i", 0.493, 0.1216, 0.8175]]}}, "notes_on_the_results": {"notes": ["DFT reaches this structure both by itself and after a learned potential has taken the relaxation's first steps. No distortion of lower symmetry was looked for, except any that an order of spins or orbitals brings, so the crystal may be unstable against one.", "The crystal's relaxation began in space group P-1 with 7 atoms in the primitive cell, and ended within 0.03 Å of the higher symmetry of space group C2/m.", "Through its 8 F, In shares edges with 4 In. That count leaves out O.", "The strongest bonds, judged by their lengths, form layers and separate O₂ groups, and the shortest contact between those is O–F at 2.25 Å.", "The InF₃ in the mixture lies 9 meV per atom below a measured form, which is in space group R-3c (COD 1535574).", "Where a spin is spread over several atoms, as here, the gap in r²SCAN+rVV10 was typically about half of HSE06's in our tests."]}, "run_times": {"relaxation_and_ground_state": ["The learned potential PET-MAD, first guess at the structure, which DFT may not use (7 atoms): 16 s on 4 vCPUs (AMD EPYC).", "r²SCAN+rVV10 single point, 8 runs (7 atoms): from 5 s (90 k-points, light settings) to 11 s (84 k-points, spin-polarised) on 4 vCPUs (AMD EPYC), summing to 68 s.", "r²SCAN+rVV10 single point, 12 runs (spin-polarised, light settings): from 5 s (14 atoms, 48 k-points) to 10 s (14 atoms, 100 k-points) on 16 vCPUs (AMD EPYC), summing to 89 s.", "r²SCAN+rVV10 relaxation, 10 runs (spin-polarised): from 5 s (7 atoms, 90 k-points, 2 steps) to 22 s (14 atoms, 48 k-points, 16 steps) on 16 vCPUs (AMD EPYC), summing to 2.4 min.", "r²SCAN+rVV10 single point with band energies, 3 runs (14 atoms, 240 k-points, spin-polarised): from 13 s (bands at 31 k-points) to 23 s (bands at 130 k-points) on 16 vCPUs (AMD EPYC), summing to 52 s.", "Together these used 81 vCPU-minutes."]}}